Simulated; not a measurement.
{"formula": "SrF3", "space_group": "Cmcm", "property": "Bader charges", "method": {"name": "r²SCAN, with Bader's analysis of the density", "program": "our DFT code", "known_error": "In our tests on over 100 crystals, our DFT code's and VASP's mean charges of an element differed by 0.01 e in the median, and by about 0.3 e at most, in perchlorates, where our DFT code's match a calculation with all the electrons."}, "notes": ["Sites are numbered by element in the order of the structure's list, and are given only where an element's atoms differ by 0.05 e or more.", "A Bader charge is not an oxidation state: in a salt it's usually smaller, and in an alloy it also counts how the atoms share the space.", "Our own script averages the atoms' charges, and gives any maximum of the density on a bond between two like atoms of a non-metal or metalloid to those atoms.", "The remaining notes are on the crystal's structure and ground state.", "Where the moments lie on non-metals, the gap in r²SCAN can be far narrower than a hybrid functional's.", "r²SCAN can choose the wrong magnetic order, or give one to a crystal that really has none."], "caution": "The crystal's structure or ground state is in some doubt; see the notes after the results.", "structure": {"cell": {"a": 4.281, "b": 6.992, "c": 7.67}, "sites": [["Sr", "4c", 0, 0.2307, 0.25], ["F", "4c", 0, 0.5733, 0.25], ["F", "8f", 0, 0.1218, 0.5672]], "relaxed_in": "r²SCAN", "starting_structure": "a guess, made by putting other elements into another crystal's structure, and relaxing or resizing it with learned potentials"}, "values": {"mean_charges_e": {"Sr": 1.74, "F": -0.58}, "charges_of_unlike_sites_e": {"F1": -0.78, "F2": -0.48}, "mean_basin_volumes_Å3": {"Sr": 15.9, "F": 13.8}}, "ground_state": {"method": "r²SCAN", "program": "our DFT code", "energy_above_hull_meV_per_atom": 59, "magnetic_order": "antiferromagnetic", "kind_of_order_is_decided_in_this_method": false}, "notes_on_the_results": {"notes": ["The remaining notes are on the crystal's structure and ground state.", "The crystal's relaxation began in space group Pnma with 16 atoms in the primitive cell, and ended within 0.03 Å of the higher symmetry of space group Cmcm.", "Another structure of this formula, one from the Materials Project in space group P2_1/m, lies 11 meV per atom below the crystal.", "Against the structure on which the magnetic orders were first compared, the lowest one's relaxation strains the crystal by up to 3.2% and shifts atoms by up to 0.46 Å."]}, "run_times": {"this_property": ["Our DFT code, r²SCAN single point with Bader charges (32 atoms, 192 k-points, spin-polarised): 65 s on 16 vCPUs (AMD EPYC)."]}}